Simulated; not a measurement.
{"formula": "C20H10Cl2N2O2", "space_group": "P-1", "property": "effective masses", "method": {"name": "r²SCAN+rVV10 without spin–orbit coupling or phonons, as the bare bands' conductivity masses, averaged over each edge's carriers at 300 K", "program": "The DFT code and BoltzTraP2 26.3.1"}, "notes": ["A carrier's mass is the harmonic mean over directions.", "The distance to the next band is the least at one k-point, among the states within 0.1 eV of the edge.", "A density-of-states mass gives the effective density of states at 300 K, and can lie under the conductivity mass where a band isn't parabolic.", "Coordinates of k are in the reciprocal axes of the conventional cell."], "caution": "The crystal's structure or ground state is in some doubt; see the notes after the results.", "values": {"electron_mass_mₑ": 3.8, "electron_masses_by_direction_mₑ": {"at 2° from [1−10]": 2.2, "at 28° from [110]": 3.5, "at 3° from the normal to the ab plane": 24}, "electron_density_of_states_mass_mₑ": 3.0, "effective_density_of_conduction_states_at_300_K_per_cm3": 1.3e+20, "conduction_bottom_at": "zone-boundary point k = (0, 0.5, 0)", "distance_to_the_next_conduction_band_eV": 1.12, "hole_mass_mₑ": 26, "hole_masses_by_direction_mₑ": {"at 8° from [1−11]": 16, "at 29° from the normal to the bc plane": 30, "at 23° from [1−10]": 48}, "hole_density_of_states_mass_mₑ": 14, "effective_density_of_valence_states_at_300_K_per_cm3": 1.3e+21, "valence_top_at": "zone-boundary point k = (0.5, 0, 0)", "distance_to_the_next_valence_band_eV": 0.49}, "structure": {"cell": {"a": 3.719, "b": 6.311, "c": 15.644, "alpha": 94.48, "beta": 90.81, "gamma": 99.06}, "sites": [["C", "2i", 0.0322, 0.3788, 0.0703], ["C", "2i", 0.0686, 0.2527, 0.1435], ["C", "2i", 0.1576, 0.7167, 0.0036], ["C", "2i", 0.1942, 0.599, 0.0738], ["C", "2i", 0.302, 0.4205, 0.643], ["C", "2i", 0.2882, 0.3639, 0.2157], ["C", "2i", 0.3608, 0.31, 0.7128], ["C", "2i", 0.3536, 0.2533, 0.2873], ["C", "2i", 0.4432, 0.6407, 0.644], ["C", "2i", 0.4379, 0.5839, 0.215], ["H", "2i", 0.146, 0.3399, 0.5876], ["H", "2i", 0.2519, 0.1405, 0.7137], ["H", "2i", 0.2426, 0.0841, 0.2865], ["H", "2i", 0.2725, 0.8857, 0.0061], ["H", "2i", 0.5214, 0.8471, 0.1444], ["O", "2i", 0.0781, 0.9388, 0.8564], ["N", "2i", 0.3853, 0.6936, 0.1458], ["Cl", "2i", 0.3554, 0.7811, 0.5569]], "relaxed_in": "r²SCAN+rVV10", "starting_structure": "a measured one from the Crystallography Open Database"}, "ground_state": {"method": "r²SCAN+rVV10", "program": "dft", "energy_above_hull_meV_per_atom": 247, "magnetic_order": "none"}, "notes_on_the_results": {"notes": ["The remaining notes are on the crystal's structure and ground state.", "In our tests on crystals of molecules, so narrow a gap in r²SCAN+rVV10 was typically 25 to 40% narrower than HSE06's, which may itself be too narrow."], "on_the_method": {"known_error": "We have no test on crystals of molecules or on bands as narrow as its electrons' and holes', whose masses depend strongly on the functional, and whose real carriers often hop as small polarons."}}, "run_times": {"this_property": ["r²SCAN+rVV10 single point with band energies, 4 runs (36 atoms, 30 k-points): from 24 s (bands at 209 k-points) to 37 s (bands at 320 k-points) on 16 vCPUs (Intel Xeon), summing to 2.0 min.", "BoltzTraP2, band interpolation and Boltzmann transport (36 atoms, 2 bands, 253 irreducible k-points): 2 s on 4 vCPUs (AMD EPYC).", "Together these used 33 vCPU-minutes."]}}